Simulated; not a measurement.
{"formula": "CrMn3", "space_group": "P-4m2", "property": "Bader charges", "method": {"name": "r²SCAN, with Bader's analysis of the density", "program": "our DFT code", "known_error": "In our tests on over 100 crystals, our DFT code's and VASP's mean charges of an element differed by 0.01 e in the median, and by about 0.3 e at most, in perchlorates, where our DFT code's match a calculation with all the electrons."}, "notes": ["Sites are numbered by element in the order of the structure's list, and are given only where an element's atoms differ by 0.05 e or more.", "A Bader charge is not an oxidation state: in a salt it's usually smaller, and in an alloy it also counts how the atoms share the space.", "Our own script averages the atoms' charges, and gives any maximum of the density on a bond between two like atoms of a non-metal or metalloid to those atoms.", "Electrons between the atoms, as in an electride, count as an atom's unless the density has a maximum there.", "The remaining notes are on the crystal's structure and ground state.", "r²SCAN puts the magnetic metals Cr, Fe and Co too low in energy beside many of their compounds, so one that has been made can seem unstable, most of all where that element is among its competing phases.", "r²SCAN can give a metal moments that are too large, or that the real one lacks, and can choose the wrong order.", "r²SCAN's large moments on Mn made several metals' volumes over 5% too large in our tests."], "caution": "The crystal's structure or ground state is in some doubt; see the notes after the results.", "values": {"mean_charges_e": {"Cr": 0.07, "Mn": -0.02}, "charges_of_unlike_sites_e": {"Mn1": -0.09, "Mn2": 0.0, "Mn3": -0.01}, "mean_basin_volumes_Å3": {"Cr": 14.5, "Mn": 14.8}}, "structure": {"cell": {"a": 4.965, "c": 4.771}, "sites": [["Cr", "2g", 0, 0.5, 0.2257], ["Mn", "1a", 0, 0, 0], ["Mn", "1d", 0, 0, 0.5], ["Mn", "4k", 0.252, 0.5, 0.7415]], "relaxed_in": "r²SCAN", "starting_structure": "a calculated one from the Alexandria database"}, "ground_state": {"method": "r²SCAN", "program": "our DFT code", "energy_above_hull_meV_per_atom": 118, "magnetic_order": "ferrimagnetic"}, "notes_on_the_results": {"notes": ["The remaining notes are on the crystal's structure and ground state.", "The crystal's relaxation began in space group Pm-3n with 8 atoms in the primitive cell, and didn't keep that symmetry.", "Another structure of this formula, one built by analogy in space group Fm-3m, lies 98 meV per atom below the crystal.", "A non-collinear magnetic order, of which none was calculated, is likely to be lower.", "Against the structure on which the magnetic orders were first compared, the lowest one's relaxation strains the crystal by up to 2.9% and shifts atoms by up to 0.12 Å."]}, "run_times": {"this_property": ["Our DFT code, r²SCAN single point with Bader charges (8 atoms, 686 k-points, spin-polarised): 52 s on 4 vCPUs (AMD EPYC)."]}}